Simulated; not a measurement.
{"property": "XPS core-level shifts at a defect", "host": "orthorhombic Si₂N₂O", "formula": "Si2N2O", "space_group": "Cmc2_1", "defect": "B on a site of Si next to a vacancy of O", "symbol": "B_Si–v_O(+1)", "charge": 1, "series": ["Core-level shifts of B in orthorhombic Si₂N₂O", "Core-level shifts of the host's atoms around a guest on a site of Si next to a vacancy of O in orthorhombic Si₂N₂O"], "method": "Every value is calculated by DFT, and not measured, in the plane-wave PAW program VASP 6.6.1. The cell has 160 sites, on a lattice from r²SCAN in our DFT code, with one mean-value k-point, a cutoff of 410 eV and the PAW files B_GW, N, O and Si_GW. The start is the lowest state of this charge in an earlier search of many sites, shapes and spins, in r²SCAN and HSE06. Its relaxation is in the meta-GGA r²SCAN, as a closed shell. That state's bonds, charges and core levels are used to choose at most three atoms, within 5.5 Å of the defect. On that structure, r²SCAN, the screened hybrid HSE06 and the GGA PBEsol give each one's binding energy as the difference of two total energies (ΔSCF), without and with a whole core hole. Its electron leaves the cell, the valence electrons relax, and the atoms and the other core electrons are held. The hole has no spin, and there is no spin–orbit coupling. Such an energy holds a constant of the PAW file, so only its shift is given, from a reference in the same supercell. Our own code aligns each cell with the perfect one by its far atoms' core levels, and takes out the potential of a charged defect's images, as Kumagai and Oba's point charges (Phys. Rev. B 89, 195205) in the crystal's calculated static permittivity. Bader charges are from critic2, with the smooth valence density summed in the whole density's basins, so they can differ from all-electron ones. The warm-ups start from neutral atoms' density, which in a charged cell draws a harmless warning from VASP's mixer (BRMIX).", "definitions": "A positive shift is to a higher binding energy. It's that between two peaks of one sample, with one Fermi level, in the limit of few defects. A defect that moves the Fermi level also moves all the peaks together, which isn't counted. A charged defect's own potential is counted, with no screening by free carriers or by a nearby defect of the other sign. The initial-state part is from the Kohn–Sham core level in the ground state, and the screening part is the rest, which is negative where the electrons screen the hole better than at the reference. The final state is the one that an SCF with a closed shell reached, and there are no satellites, widths or intensities. Few atoms lie beside a dilute defect, so a shift doesn't show that its peak could be seen. A small v is a vacancy.", "lab_check": "This method missed its lab check, whose mark was a mean miss of 25%. On 36 shifts of a host's atom with one or two known bonds changed, r²SCAN's mean miss was 0.63 eV, or 56% of the measured shifts' mean size (59% in HSE06 and 52% in PBEsol). Of the 34 that were measured at 0.3 eV or more, it gave 33 the right sign and 1 almost no shift, but it gave the smaller shift of Si–H in silicon the wrong sign. All are lines of O, C, Si, Ge or As, so no metal's line was checked, and none was measured at a lone defect in a bulk crystal. They are of the same bond at a surface, at an interface or in a film, where its strain, screening and charge differ. Our shift was too large in 13 of the 14 where our defect was charged (mostly O–H), and too small in 15 of the 22 where it was neutral. On 6 shifts between two forms of a guest, mostly in heavily doped or implanted samples, r²SCAN's mean miss was 2.55 eV (89%), with every sign right. Most of that miss is from two shifts in SiO₂ between forms of opposite charge, which it made about 2.5 times too large.", "known_error": "In our tests in r²SCAN, a cell about twice as large moved 35 shifts at 16 charged defects by a mean 0.02 eV (1.5% of their mean size) and at most 0.08, and 12 shifts at 6 neutral ones by a mean 0.04 eV (6%) and at most 0.15, at a deep defect in silicon. A cutoff of 600 eV with harder PAW files for the light elements moved 20 shifts by a mean 0.01 eV (0.7%). Like atoms' core levels in the perfect cells differ by up to 0.04 eV, and mostly by under 0.01, so a shift of under 0.1 eV means little. Searching 61 defects again, with three times the random moves, found a lower state at 7 of their 183 stable charges (4%).", "notes": ["Any electrons in the empty site are counted in its neighbours' Bader charges, and can be shared out unevenly among like atoms, so only their sum is reliable.", "In our test on one pair of gas molecules, the frozen core of this PAW file for B made the B 1s shift 7% larger than all-electron ΔSCF's in PySCF.", "In our tests on a few gas molecules, the frozen core of this PAW file for Si made Si 2p shifts about 10% larger than all-electron ΔSCF's in PySCF with bonds to F or Cl, and about 20% with bonds to O."], "lines": [{"line": "B 1s", "atom": "B1", "which": "the defect's own B", "neighbours_in_r²SCAN": "3 N at 1.47 to 1.48 Å", "Bader_charge_in_r²SCAN_e": 2.22, "against": "the line of B_Si(-1) in the same crystal", "shift_eV": {"r²SCAN": 0.75, "HSE06": 0.82, "PBEsol": 0.68}, "agreement_between_methods": "The three methods agree on the sign. They span 0.14 eV, or 19% of their mean size.", "parts_in_r²SCAN_eV": {"initial_state": 0.91, "screening": -0.16}, "alignment_and_images_included_in_r²SCAN_eV": 1.03, "reference_sites_in_r²SCAN": [{"neighbours": "1 O at 1.48 Å and 3 N at 1.60 to 1.61 Å", "Bader_charge_e": 2.29}]}, {"line": "N 1s", "atom": "N2", "which": "the N whose bonds the defect changes most, or one of several such, which is on or near a site of its own, 1.5 Å from the nearest part of the defect", "neighbours_in_r²SCAN": "1 B at 1.47 Å and 2 Si at 1.74 to 1.75 Å", "Bader_charge_in_r²SCAN_e": -2.27, "against": "the line of N in the perfect crystal", "shift_eV": {"r²SCAN": 0.69, "HSE06": 0.69, "PBEsol": 0.67}, "agreement_between_methods": "The three methods agree on the sign. They span 0.02 eV, or 3% of their mean size.", "parts_in_r²SCAN_eV": {"initial_state": 0.76, "screening": -0.07}, "alignment_and_images_included_in_r²SCAN_eV": 0.43, "reference_sites_in_r²SCAN": [{"neighbours": "3 Si at 1.72 to 1.73 Å", "Bader_charge_e": -2.31}]}, {"line": "Si 2p", "atom": "Si5", "which": "the Si whose bonds the defect changes most, or one of several such, which is on or near a site of its own, 2.2 Å from the nearest part of the defect", "neighbours_in_r²SCAN": "3 N at 1.65 Å", "Bader_charge_in_r²SCAN_e": 2.95, "against": "the line of Si in the perfect crystal", "shift_eV": {"r²SCAN": 1.19, "HSE06": 1.33, "PBEsol": 1.17}, "agreement_between_methods": "The three methods agree on the sign. They span 0.16 eV, or 13% of their mean size.", "parts_in_r²SCAN_eV": {"initial_state": 1.41, "screening": -0.22}, "alignment_and_images_included_in_r²SCAN_eV": 0.41, "reference_sites_in_r²SCAN": [{"neighbours": "1 O at 1.63 Å and 3 N at 1.72 to 1.73 Å", "Bader_charge_e": 3.13}]}], "structure_in_r²SCAN": {"shape": "One B lies 0.63 Å from a 4-fold site of Si, with 3 N at 1.47 to 1.48 Å. A 2-fold site of O is empty, 2.25 Å from the B.", "largest_force_eV_per_Å": 0.02, "triplet_above_the_closed_shell_at_this_structure_and_k_point_eV": 4.41, "nearest_and_most_shifted_atoms": {"columns": "atom, x, y and z (Å from the defect's middle), Bader charge (e), and initial-state shift (eV; B 1s, N 1s, O 1s and Si 2p) from its own site in the perfect crystal, or for one of the defect's own atoms from its reference", "rows": ["B1 1.094 -0.221 -0.141 +2.22 +0.91", "N2 1.393 1.022 0.590 -2.27 +0.76", "N3 0.981 -0.268 -1.612 -2.26 +0.60", "N4 0.965 -1.504 0.592 -2.27 +0.62", "Si5 -3.202 -0.202 -0.154 +2.95 +1.41", "Si6 1.799 -2.854 -0.115 +3.12 +0.35", "N7 -3.601 1.166 0.673 -2.28 +1.68", "Si8 1.792 0.984 -2.503 +3.12 +0.34", "N9 -3.095 -1.642 0.645 -2.29 +1.50", "Si10 1.770 0.958 2.288 +3.12 +0.43", "Si11 0.514 -1.724 -2.451 +3.13 +0.49", "N12 -3.124 -0.256 -1.801 -2.27 +1.51", "Si13 0.515 -1.714 2.252 +3.13 +0.52", "Si14 1.754 2.586 -0.117 +3.12 +0.45", "N15 1.414 2.500 -1.790 -2.31 +0.31", "O16 -1.073 -2.060 2.408 -1.64 +0.64", "Si17 -2.657 -1.764 2.332 +3.13 +0.85", "Si18 -2.650 -1.786 -2.550 +3.13 +0.84", "Si19 -3.979 1.004 2.382 +3.13 +0.83", "Si20 -3.984 2.699 -0.126 +3.13 +0.85"]}, "references": {"B_Si(-1)": "One B lies on a 4-fold site of Si, with 1 O at 1.48 Å and 3 N at 1.60 to 1.61 Å."}, "primitive_cell_Å": ["0.0000 0.0000 4.8559", "4.4423 2.7505 0.0000", "-4.4423 2.7505 0.0000"], "supercell_matrix": [[-2, 2, 1], [-2, -2, -1], [0, -2, 1]], "nearest_image_Å": 13.5}, "run_times": ["r²SCAN relaxation in VASP, with core levels and a triplet's single point, 2 runs (159 to 160 atoms): 1,324 to 1,543 s each on 16 vCPUs (AMD EPYC).", "r²SCAN relaxation of the perfect cell in VASP, with core levels (160 atoms): 292 s on 16 vCPUs (AMD EPYC).", "r²SCAN single point in VASP, and its Bader charges in critic2, 3 runs (159 to 160 atoms): 253 to 437 s each on 16 vCPUs (AMD EPYC).", "r²SCAN single points without a core hole and with each, in VASP, from a semilocal warm-up, 4 runs (159 to 160 atoms): 329 to 745 s each on 16 vCPUs (AMD EPYC).", "HSE06 single point without a core hole, in VASP, from a semilocal warm-up, 3 runs (159 to 160 atoms): 777 to 838 s each on 16 vCPUs (AMD EPYC).", "HSE06 single point with a core hole, in VASP, from a semilocal warm-up, 6 runs (159 to 160 atoms): 723 to 838 s each on 16 vCPUs (AMD EPYC, Intel Xeon).", "PBEsol single points without a core hole and with each, in VASP, from a semilocal warm-up, 4 runs (159 to 160 atoms): 149 to 629 s each on 16 vCPUs (AMD EPYC, Intel Xeon).", "PBEsol single point without a core hole, in VASP, from a semilocal warm-up (160 atoms): 70 s on 16 vCPUs (AMD EPYC)."]}